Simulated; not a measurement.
{"formula": "LuV0.25Ni0.75O3", "space_group": "Pnma", "property": "random alloy", "of": {"alloy": "LuV1-xNixO3", "x": 0.75}, "method": {"name": "r²SCAN+U (U = 2.4 eV on Ni and 1 eV on V) on a special quasirandom cell of 80 atoms, at 0 K and without the entropy of mixing; the gap is HSE06's without spin–orbit coupling, from that cell's highest filled level to its lowest empty one", "program": "The DFT code, and icet 4.0 for the arrangement", "known_error": "In our tests on 44 magnetic insulators of 3d metals, HSE06 missed the measured gap, mostly an edge of absorption, by 0.7 eV on average, and was usually too wide."}, "notes": ["The gap is that of one small arrangement, whose outermost levels may lie on a few atoms, so it can differ in a larger cell.", "In our tests two codes' mixing energies differed by up to 1.3 meV per atom, which here would be 0.03 eV in the interaction parameter.", "HSE06 can hold up the moments of an open d shell, and open a false gap in a compound that is really a metal, or make a real gap far too wide.", "r²SCAN+U can choose the wrong magnetic order for an end member, or give one to a crystal that really has none.", "The cell holds only 4 V atoms, so it is a rough stand-in for a random alloy.", "The distances are means over each shared site's 6 nearest atoms.", "The formation energy is relative to hcp Lu (ferromagnetic in r²SCAN, unlike the real metal; the moments lower that metal by about 25 meV per Lu atom), Ni's fitted energy, V's fitted energy and O₂'s fitted energy."], "values": {"band_gap_eV": 1.11, "mixing_energy_meV_per_atom": -79.3, "interaction_parameter_eV_per_shared_site": -2.114, "formation_energy_eV_per_atom": -2.752, "net_spin_moment_μB_per_atom": 0.25, "mean_sizes_of_spin_moments_in_atomic_spheres_μB": {"Ni": 1.47, "V": 0.1}, "density_g_per_cm3": 8.74, "volume_Å3_per_atom": 10.63, "volume_above_vegards_law_percent": 1.7, "mean_nearest_neighbour_distances_Å": {"V–O": 1.9, "Ni–O": 2.03}}, "structure": {"cell": {"a": 5.592, "b": 7.393, "c": 5.144}, "sites": [["Lu", "4c", 0.0817, 0.25, 0.4774], [{"V": 0.25, "Ni": 0.75}, "4a", 0, 0, 0], ["O", "4c", 0.4587, 0.25, 0.6197], ["O", "8d", 0.1877, 0.5594, 0.6864]], "relaxed_in": "r²SCAN+U", "starting_structure": "one between the relaxed LuVO3 and LuNiO3, both begun in the structure of LuVO3, which is a calculated one from the Materials Project"}, "ground_state": {"method": "r²SCAN+U", "program": "dft", "energy_above_hull_meV_per_atom": 57}, "notes_on_the_results": {"notes": ["Among measured and predicted phases the hull is of Lu2O3 (Ia-3), Ni7O8 (Fm-3m), LuVO4 (I4_1/amd) and LuNiO3 (P2_1/c), and lies 136 meV per atom below the end members in this structure, from which the mixing energy is taken.", "The cell's spins were started in the ferromagnetic order that was found for LuNiO3, but any on V as they lie in LuVO3, with its ions' orbitals filled as in the end members. No other start was tried, so a lower state may exist, and a real alloy's spins may be disordered. The mixing energy is taken from each end member's own lowest state, which for LuVO3 is ferromagnetic.", "The structure is the supercell's average, in LuVO3's symmetry, and the atoms lie up to 0.24 Å from its sites. A learned potential took the relaxation's first steps, and DFT finished it."]}, "run_times": {"this_property": ["r²SCAN+U single point, 14 runs (20 atoms): from 8 s (24 k-points, spin-polarised, light settings) to 52 s (180 k-points, spin-polarised) on 4 vCPUs, summing to 6.1 min.", "r²SCAN+U single point, 17 runs (spin-polarised): from 15 s (20 atoms, 54 k-points, light settings) to 63 s (40 atoms, 96 k-points) on 16 vCPUs (AMD EPYC), summing to 8.3 min.", "r²SCAN+U search for the lowest filling of the orbitals, 6 runs (20 atoms, 18 k-points, spin-polarised, light settings): 28 s to 14 min each on 4 vCPUs, summing to 18 min.", "r²SCAN+U relaxation (20 atoms, 90 k-points, spin-polarised, 9 steps): 2.0 min on 4 vCPUs (AMD EPYC 9R45).", "r²SCAN+U relaxation, 2 runs (spin-polarised, 4 steps): 45 s (20 atoms, 192 k-points) and 65 s (40 atoms, 3×3×3 k-mesh) on 16 vCPUs (AMD EPYC).", "r²SCAN+U single point with band energies, 3 runs (20 atoms, 192 k-points, spin-polarised): from 30 s (bands at 7 k-points) to 2.5 min (bands at 74 k-points) on 4 vCPUs, summing to 4.3 min.", "The learned potential PET-OMat, first guess at the structure, which DFT may not use (20 atoms): 9 s on 4 vCPUs (Intel Xeon).", "r²SCAN+U single point, 9 runs (20 atoms): from 16 s (24 k-points, spin-polarised, light settings) to 31 s (48 k-points, spin-polarised) on 4 vCPUs (AMD EPYC), summing to 3.6 min.", "r²SCAN+U single point, 22 runs (spin-polarised): from 9 s (20 atoms, 210 k-points, light settings) to 17 min (80 atoms, 5×5×5 k-mesh) on 16 vCPUs, summing to 27 min.", "r²SCAN+U relaxation, 10 runs (spin-polarised): from 34 s (20 atoms, 200 k-points, 6 steps) to 11 min (80 atoms, 60 k-points, 3 steps) on 16 vCPUs (AMD EPYC), summing to 19 min.", "r²SCAN+U single point with band energies, 9 runs (spin-polarised): from 31 s (20 atoms, 420 k-points, bands at 30 k-points) to 21 min (80 atoms, 5×5×5 k-mesh, bands at 63 k-points) on 16 vCPUs (AMD EPYC), summing to 63 min.", "The learned potential PET-OMat, relaxations of the shaken end members, with the choice of their supercell (80 atoms): 42 s on 4 vCPUs (AMD EPYC).", "icet and the learned potential PET-OMat, search for a special quasirandom structure, and its relaxation to start DFT from (80 atoms): 4.5 min on 4 vCPUs (AMD EPYC).", "r²SCAN+U relaxation, unconverged (80 atoms, 60 k-points, spin-polarised, 6 steps): 23 min on 16 vCPUs (AMD EPYC).", "HSE06 single point with band energies (80 atoms, 8 k-points, bands at 2 k-points, spin-polarised): 9.6 min on 32 vCPUs (Intel Xeon).", "Together these used 45 vCPU-hours.", "Its runs, timed or not, include those on its pure end members."]}}